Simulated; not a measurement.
{"formula": "C6H7BrO3", "space_group": "P2_12_12_1", "property": "band gap", "method": {"name": "HSE06, without phonons or spin–orbit coupling, but for the values that name the coupling", "program": "dft", "known_error": "In our tests on crystals of molecules or rare-gas atoms, HSE06's gap was 2 to 4.6 eV narrower than our G₀W₀'s and 3.8 narrower than one measured band gap, though 0.3 above one edge of absorption."}, "structure": {"cell": {"a": 6.341, "b": 8.372, "c": 12.366}, "sites": [["C", "4a", 0.0235, 0.1794, 0.1755], ["C", "4a", 0.0422, 0.5949, 0.4089], ["C", "4a", 0.1025, 0.4437, 0.8282], ["C", "4a", 0.1147, 0.7229, 0.2307], ["C", "4a", 0.1725, 0.3553, 0.7331], ["C", "4a", 0.2374, 0.4643, 0.9278], ["H", "4a", 0.0653, 0.9589, 0.6573], ["H", "4a", 0.0922, 0.2513, 0.3917], ["H", "4a", 0.0552, 0.3065, 0.6779], ["H", "4a", 0.1363, 0.8533, 0.23], ["H", "4a", 0.1842, 0.2231, 0.1806], ["H", "4a", 0.1672, 0.3969, 0.9949], ["H", "4a", 0.1613, 0.6483, 0.0226], ["O", "4a", 0.0158, 0.6733, 0.132], ["O", "4a", 0.1795, 0.5268, 0.7352], ["O", "4a", 0.2369, 0.6296, 0.9536], ["Br", "4a", 0.1533, 0.0412, 0.9791]], "relaxed_in": "r²SCAN+rVV10", "starting_structure": "a measured one from the Crystallography Open Database"}, "values": {"band_gap_eV": 5.36, "gap_type": "direct", "valence_top_at": "Γ", "conduction_bottom_at": "Γ", "least_direct_gap_eV": 5.36, "band_gap_with_spin_orbit_eV": 5.35}, "ground_state": {"method": "r²SCAN+rVV10", "program": "dft", "energy_above_hull_meV_per_atom": 347, "band_gap_eV": 4.4, "magnetic_order": "none"}, "notes_on_the_results": {"notes": ["The gap with spin–orbit coupling is HSE06's, less the 0.01 eV that the coupling takes from the gap in r²SCAN on this structure.", "The remaining notes are on the crystal's structure and ground state.", "Its volume ends 5% smaller than in the measured structure from which it began. The calculation leaves out thermal and zero-point expansion."]}, "run_times": {"this_property": ["HSE06 single point with band energies (68 atoms, 12 k-points, bands at 6 k-points): 49 s on 32 vCPUs (Intel Xeon).", "r²SCAN single point, 2 runs (68 atoms): 13 s (18 k-points) and 17 s (72 k-points) on 16 vCPUs.", "r²SCAN single point with band energies, 2 runs (68 atoms, 18 k-points): 9 s (bands at 4 k-points) and 26 s (bands at 36 k-points) on 16 vCPUs (AMD EPYC).", "r²SCAN+SOC single point with band energies (68 atoms, 18 k-points, with a search for the band edges over many further k-points): 2.6 min on 16 vCPUs (AMD EPYC).", "Together these used 85 vCPU-minutes.", "Of these, the runs added for a study of the band edges with spin–orbit coupling (methods run: r²SCAN, r²SCAN+SOC) used 58 vCPU-minutes.", "A calculation may also rest on runs that weren't added for it."]}}